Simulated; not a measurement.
{"formula": "CuZn2AlTe4", "space_group": "I-42m", "property": "relaxed structure and formation energy", "method": {"name": "r²SCAN+rVV10", "program": "our DFT code", "known_error": "On compounds with a large volume per atom in our tests, it missed measured formation enthalpies by 0.06 eV per atom and volumes by 1.7% on average. Its competing phases and elements may have used one too. Put on one zero, their energies agreed within 0.13 meV per atom in nine of ten, but about one magnetic run in fifty ended in another state."}, "notes": ["A learned potential took the relaxation's first steps, and DFT finished it. No distortion of lower symmetry was looked for, except any that an order of spins or orbitals brings, so the crystal may be unstable against one.", "The values with spin–orbit coupling rest on a further run, with no atom moved. All the others leave it out. In our tests on six compounds, our DFT code and VASP differed by 0.01 eV per atom on average in the coupling's effect on the formation energy.", "The hull is built from a list of measured and predicted phases of these elements, in the same method. Most of those were relaxed by a learned potential and then loosely by DFT, which in a few left the potential's cell as it was.", "In our tests the cohesive energies of 22 transition metals missed by 0.4 eV per atom on average, and a compound carries its elements' errors in proportion.", "The formation energy is relative to fcc Cu, hcp Zn, fcc Al and trigonal Te.", "Our list of phases has no other structure of this formula, so none was compared.", "r²SCAN+rVV10 puts Cu's and Ag's filled d levels too high, so such a compound's gap is typically 0.6 to 1.1 eV too narrow, and can close.", "With spin–orbit coupling a gap in r²SCAN+rVV10 is usually too narrow, so it needn't be nearer the real one than the gap without."], "values": {"formation_energy_eV_per_atom": -0.466, "energy_above_hull_meV_per_atom": 0, "cohesive_energy_eV_per_atom": 3.12, "band_gap_eV": 1.69, "gap_is_direct": true, "least_direct_gap_eV": 1.69, "density_g_per_cm3": 5.51, "volume_Å3_per_atom": 27.56, "magnetic_order": "none", "formation_energy_with_spin_orbit_eV_per_atom": -0.456, "band_gap_with_spin_orbit_eV": 1.51, "least_direct_gap_with_spin_orbit_eV": 1.51, "dimensions_of_bonding": 3, "is_polar": false, "nearest_neighbours_Å": {"Cu–Te": 2.57, "Al–Te": 2.63, "Zn–Te": 2.63}, "neighbours": {"Cu": "4 Te at 2.57 Å [CuTe₄ tetrahedron]", "Zn": "4 Te at 2.63 Å [ZnTe₄ tetrahedron]", "Al": "4 Te at 2.63 Å [AlTe₄ tetrahedron]", "Te": "1 Cu at 2.57 Å, 1 Al at 2.63 Å and 2 Zn at 2.63 Å"}, "lowest_mixture_of_other_formulas": [{"formula": "ZnTe", "space_group": "F-43m", "share_of_atoms": 0.5, "formation_energy_eV_per_atom": -0.534, "structure_is_from": "the Materials Project"}, {"formula": "CuAlTe2", "space_group": "I-42d", "share_of_atoms": 0.5, "formation_energy_eV_per_atom": -0.398, "structure_is_from": "the Materials Project"}], "energy_above_that_mixture_meV_per_atom": 0}, "structure": {"cell": {"a": 6.049, "c": 12.053}, "sites": [["Cu", "2a", 0, 0, 0], ["Zn", "4d", 0, 0.5, 0.25], ["Al", "2b", 0, 0, 0.5], ["Te", "8i", 0.2457, 0.2457, 0.1226]], "relaxed_in": "r²SCAN+rVV10", "before_relaxation": {"source": "a calculated one from the Alexandria database", "space_group": "I-42m", "cell": {"a": 6.137, "c": 12.235}, "sites": [["Cu", "2a", 0, 0, 0], ["Zn", "4d", 0, 0.5, 0.25], ["Al", "2b", 0, 0, 0.5], ["Te", "8i", 0.246, 0.246, 0.122]]}}, "notes_on_the_results": {"notes": ["Through its 4 Te, Cu shares corners with 8 Zn and 4 Al. Through its 4 Te, Zn shares corners with 4 Cu, 4 Zn (Zn–Te–Zn 109°) and 4 Al. Through its 4 Te, Al shares corners with 4 Cu and 8 Zn.", "The relaxed crystal is itself among the listed phases, one from our own calculations.", "No moments survive from a start with parallel spins.", "The band gap is direct, at Γ."]}, "run_times": {"relaxation_and_ground_state": ["The learned potential PET-MAD, first guess at the structure, which DFT may not use (8 atoms): 15 s on 4 vCPUs (Intel Xeon).", "Our DFT code, r²SCAN+rVV10 single point, 3 runs (8 atoms): from 6 s (32 k-points) to 13 s (75 k-points, spin-polarised) on 4 vCPUs (AMD EPYC), summing to 29 s.", "Our DFT code, r²SCAN+rVV10 relaxation (8 atoms, 75 k-points, 5 steps): 11 s on 4 vCPUs (AMD EPYC).", "Our DFT code, r²SCAN+rVV10 single point with band energies, 2 runs (8 atoms, 75 k-points): 8 s (bands at 13 k-points) and 13 s (bands at 49 k-points) on 4 vCPUs (AMD EPYC).", "Our DFT code, r²SCAN+rVV10+SOC single point with band energies, 2 runs (8 atoms, 32 k-points): 10 s (with a search for the band edges over many further k-points) and 11 s (bands at 9 k-points) on 16 vCPUs (AMD EPYC).", "Together these used 11 vCPU-minutes."]}}